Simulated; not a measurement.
{"formula": "K2DyHoO4", "space_group": "P2/m", "property": "effective masses", "method": {"name": "r²SCAN without spin–orbit coupling or phonons, as the bare bands' conductivity masses, averaged over each edge's carriers at 300 K", "program": "Our DFT code and BoltzTraP2 26.3.1", "known_error": "We have no test with 4f electrons in the core, and in our tests against HSE06 with spin–orbit coupling, r²SCAN's mean masses were 8% off for the electrons of 12 semiconductors and 13% off for the holes of nine, which were mostly too light."}, "notes": ["A carrier's mass is the harmonic mean over directions.", "The distance to the next band is the least at one k-point, among the states within 0.1 eV of the edge.", "Real 4f levels, which are left out, can lie within the gap, and then take the place of a band edge.", "Coordinates of k are in the reciprocal axes of the conventional cell.", "The remaining notes are on the crystal's structure and ground state.", "Dy and Ho are calculated as trivalent, with their 4f electrons held in the core, so those moments and levels are left out. Their PAW files are pslibrary's, regenerated with an added f projector that was set by agreement with VASP.", "The gap in r²SCAN is usually too narrow, but the 4f levels that are left out, above all Pr's and Tb's, can really lie inside a wide gap, and make the real one narrower still."], "structure": {"cell": {"a": 5.96, "b": 3.441, "c": 6.502, "beta": 107.79}, "sites": [["K", "1a", 0, 0, 0], ["K", "1e", 0.5, 0.5, 0], ["Dy", "1f", 0, 0.5, 0.5], ["Ho", "1g", 0.5, 0, 0.5], ["O", "2m", 0.23, 0, 0.686], ["O", "2n", 0.2728, 0.5, 0.3144]], "relaxed_in": "r²SCAN", "starting_structure": "a calculated one from the Alexandria database"}, "values": {"electron_mass_mₑ": 0.69, "electron_masses_by_direction_mₑ": {"at 5° from [10−1]": 0.66, "across that direction": 0.7}, "electron_density_of_states_mass_mₑ": 1.2, "effective_density_of_conduction_states_at_300_K_per_cm3": 3.2e+19, "conduction_bottom_at": "zone-boundary point k = (0.5, 0.5, −0.5)", "distance_to_the_next_conduction_band_eV": 0.02, "hole_mass_mₑ": 2.0, "hole_masses_by_direction_mₑ": {"along b": 1.5, "along a": 1.5, "normal to the ab plane": 7.1}, "hole_density_of_states_mass_mₑ": 4.1, "effective_density_of_valence_states_at_300_K_per_cm3": 2.1e+20, "valence_top_at": "Γ", "distance_to_the_next_valence_band_eV": 0.0}, "ground_state": {"method": "r²SCAN", "program": "our DFT code", "energy_above_hull_meV_per_atom": 0, "magnetic_order_without_4f_moments": "none"}, "notes_on_the_results": {"notes": ["Two bands meet at the valence top, to within 5 meV."]}, "run_times": {"this_property": ["Our DFT code, r²SCAN single point with band energies (8 atoms, 72 k-points, bands at 113 k-points): 21 s on 4 vCPUs (Intel Xeon).", "Our DFT code, r²SCAN single point with band energies, 4 runs (8 atoms, 72 k-points): from 4 s (bands at 293 k-points) to 7 s (bands at 320 k-points) on 16 vCPUs (Intel Xeon), summing to 24 s.", "BoltzTraP2, band interpolation and Boltzmann transport (8 atoms, 7 bands, 629 irreducible k-points): 15 s on 4 vCPUs (AMD EPYC).", "Together these used 8.8 vCPU-minutes."]}}